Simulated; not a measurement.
{"formula": "SrIn2Ga2", "space_group": "I4/mmm", "property": "Bader charges", "method": {"name": "r²SCAN, with Bader's analysis of the density", "program": "our DFT code", "known_error": "In our tests on over 100 crystals, our DFT code's and VASP's mean charges of an element differed by 0.01 e in the median, and by about 0.3 e at most, in perchlorates, where our DFT code's match a calculation with all the electrons."}, "notes": ["A Bader charge is not an oxidation state: in a salt it's usually smaller, and in an alloy it also counts how the atoms share the space.", "Our own script averages the atoms' charges, and gives any maximum of the density on a bond between two like atoms of a non-metal or metalloid to those atoms.", "Electrons between the atoms, as in an electride, count as an atom's unless the density has a maximum there."], "caution": "The crystal's structure or ground state is in some doubt; see the notes after the results.", "values": {"mean_charges_e": {"Sr": 1.42, "In": -0.37, "Ga": -0.34}, "mean_basin_volumes_Å3": {"Sr": 21.6, "In": 28.7, "Ga": 24.3}}, "structure": {"cell": {"a": 4.718, "c": 11.45}, "sites": [["Sr", "2a", 0, 0, 0], ["In", "4e", 0, 0, 0.3774], ["Ga", "4d", 0, 0.5, 0.25]], "relaxed_in": "r²SCAN", "starting_structure": "a calculated one from the Alexandria database"}, "ground_state": {"method": "r²SCAN", "program": "our DFT code", "energy_above_hull_meV_per_atom": 57, "magnetic_order": "none"}, "notes_on_the_results": {"notes": ["The remaining notes are on the crystal's structure and ground state.", "Another structure of this formula, one built by analogy with a form of SrGa₂Al₂, in space group I4/mmm too but with its atoms arranged differently, lies 53 meV per atom below the crystal."]}, "run_times": {"this_property": ["Our DFT code, r²SCAN single point with Bader charges (5 atoms, 864 k-points): 15 s on 4 vCPUs (AMD EPYC)."]}}